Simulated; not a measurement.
{"formula": "CoGaO3", "space_group": "R-3", "property": "band gap", "method": {"name": "HSE06, without phonons or spin–orbit coupling, but for the values that name the coupling", "program": "dft", "known_error": "In our tests on eight compounds of Cr, Fe, Co or Ni without moments, HSE06's gap was always wider than the measured one, by 0.5 to 2.3 eV, about as much as it lay above plain r²SCAN's."}, "notes": ["If this gap lies between the filled and the empty d levels of Co, HSE06 may overstate it, since in pyrite it sets such levels over 1 eV farther apart than GW does (Zhang and Jiang, 2021, Front. Chem. 9, 747972).", "HSE06's band edges were sought on its k-mesh, at points where the ground state's bands lie at or near their edges, and where its own levels pointed to a narrower gap. So a place that symmetry doesn't fix is usually taken from those bands, and is only rough.", "Coordinates of k are in the reciprocal axes of the conventional cell."], "structure": {"cell": {"a": 4.884, "c": 13.201}, "sites": [["Co", "6c", 0, 0, 0.1569], ["Ga", "6c", 0, 0, 0.3605], ["O", "18f", 0.0096, 0.3073, 0.7518]], "relaxed_in": "r²SCAN+U (U = 2.3 eV on Co)", "starting_structure": "a calculated one from the Alexandria database"}, "values": {"band_gap_eV": 4.12, "gap_type": "indirect", "valence_top_at": "near k = (0.33, 0.06, 1.09)", "conduction_bottom_at": "near k = (0.15, 0.33, 1.03)", "least_direct_gap_eV": 4.23, "least_direct_gap_at": "near k = (0.22, 0.22, 1)", "band_gap_with_spin_orbit_eV": 4.12}, "ground_state": {"method": "r²SCAN+U", "program": "dft", "energy_above_hull_meV_per_atom": 48, "band_gap_eV": 2.82, "magnetic_order": "none"}, "notes_on_the_results": {"notes": ["Spin–orbit coupling doesn't change the gap in r²SCAN on this structure, and so is taken not to change HSE06's."]}, "run_times": {"this_property": ["HSE06 single point with band energies (10 atoms, 100 k-points, bands at 5 k-points): 15 s on 16 vCPUs (AMD EPYC).", "r²SCAN single point, 2 runs (10 atoms): 6 s (100 k-points) and 11 s (432 k-points) on 4 vCPUs (AMD EPYC).", "r²SCAN single point with band energies, 3 runs (10 atoms, 100 k-points): from 6 s (bands at 31 k-points) to 11 s (bands at 147 k-points) on 4 vCPUs (AMD EPYC), summing to 24 s.", "r²SCAN+SOC single point with band energies (10 atoms, 100 k-points, with a search for the band edges over many further k-points): 9 s on 16 vCPUs (AMD EPYC).", "Together these used 9.1 vCPU-minutes.", "Of these, the runs added for a hybrid functional (methods run: HSE06) used 4.0 vCPU-minutes.", "Of these, the runs added for a study of the band edges with spin–orbit coupling (methods run: r²SCAN, r²SCAN+SOC) used 5.1 vCPU-minutes.", "A calculation may also rest on runs that weren't added for it."]}}